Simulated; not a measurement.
{"formula": "CaAl4O7", "space_group": "Pmn2_1", "property": "relaxed structure and formation energy", "method": {"name": "r²SCAN", "program": "dft", "known_error": "On oxides and halides in our tests, it missed measured formation enthalpies by 0.07 eV per atom and volumes by 1% on average. Its competing phases and elements may have used any of our builds. Put on one zero, their energies agreed within 0.13 meV per atom in nine of ten, but about one magnetic run in fifty ended in another state."}, "notes": ["A learned potential took the relaxation's first steps, and DFT finished it. No distortion of lower symmetry was looked for, except any that an order of spins or orbitals brings, so the crystal may be unstable against one.", "The hull is built from a list of measured and predicted phases of these elements, in the same method. Most of those were relaxed by a learned potential and then loosely by DFT, which in a few left the potential's cell as it was.", "A label such as Al1 counts that element's sites, in the structure's order.", "The formation energy is relative to fcc Ca, fcc Al and O₂ molecules.", "The gap in r²SCAN is typically 20 to 30% too narrow, by our tests."], "caution": "Some of these results are doubtful; see the notes after them.", "values": {"formation_energy_eV_per_atom": -3.206, "energy_above_hull_meV_per_atom": 113, "cohesive_energy_eV_per_atom": 6.23, "band_gap_eV": 4.59, "gap_is_direct": false, "least_direct_gap_eV": 4.83, "density_g_per_cm3": 2.71, "volume_Å3_per_atom": 13.28, "magnetic_order": "none", "dimensions_of_bonding": 3, "is_polar": true, "nearest_neighbours_Å": {"Al–O": 1.72, "Ca–O": 2.21}, "neighbours": {"Ca": "5 O (1 at 2.21, 2 at 2.34 and 2 at 3.13 Å) [3 more O at 3.37 to 3.47 Å]", "Al1 and Al2": "4 O at 1.72 to 1.81 Å [AlO₄ tetrahedron, angles 102 to 120°]", "O1 and O2": "2 Al at 1.74 to 1.75 Å (120 to 121° apart) and 1 Ca at 2.21 to 2.34 Å", "O3": "2 Al at 1.72 and 1.73 Å (123° apart) and 1 Ca at 3.13 Å", "O4": "3 Al (1 at 1.79, 1 at 1.80 and 1 at 1.81 Å)"}, "shortest_distances_of_other_pairs_Å": {"Al–Al": 3.02, "Ca–Al": 3.41}, "lowest_mixture_of_other_formulas": [{"formula": "CaAl2O4", "space_group": "P2_1/m", "share_of_atoms": 0.583, "formation_energy_eV_per_atom": -3.327, "structure_is_from": "the Materials Project"}, {"formula": "Al2O3", "space_group": "R-3c", "share_of_atoms": 0.417, "formation_energy_eV_per_atom": -3.308, "structure_is_from": "the Materials Project"}], "energy_above_that_mixture_meV_per_atom": 113}, "measured": ["Measured on CaAl4O7 (C2/c): density 2.9 g/cm³ (specific gravity).", "Measured on CaAl4O7 (C2/c): density 2.91 g/cm³ (printed as relative density).", "Measured on CaAl4O7 (C2/c): formation enthalpy -4004 kJ/mol (298 K).", "Measured on CaAl4O7 (C2/c): formation enthalpy -950.7 kcal/mol (298 K).", "Measured on CaAl4O7 (C2/c): volume 12.32 Å³/atom (diffraction).", "Measured on CaAl4O7 (C2/c): volume 12.40 Å³/atom (diffraction)."], "structure": {"cell": {"a": 12.684, "b": 5.12, "c": 4.906}, "sites": [["Ca", "2a", 0, 0.1583, 0], ["Al", "4b", 0.1191, 0.6723, 0.3609], ["Al", "4b", 0.2487, 0.1747, 0.3476], ["O", "2a", 0, 0.7952, 0.2428], ["O", "4b", 0.1323, 0.3427, 0.2716], ["O", "4b", 0.1339, 0.7286, 0.706], ["O", "4b", 0.2233, 0.8588, 0.2026]], "relaxed_in": "r²SCAN", "before_relaxation": {"source": "a calculated one from the Alexandria database", "space_group": "Pmn2_1", "cell": {"a": 12.856, "b": 5.204, "c": 4.99}, "sites": [["Ca", "2a", 0, 0.1596, 0], ["Al", "4b", 0.1199, 0.6721, 0.339], ["Al", "4b", 0.2486, 0.1733, 0.324], ["O", "2a", 0, 0.7904, 0.2237], ["O", "4b", 0.1328, 0.3439, 0.2527], ["O", "4b", 0.1359, 0.7284, 0.6797], ["O", "4b", 0.221, 0.8622, 0.1752]]}}, "notes_on_the_results": {"notes": ["In a separate calculation of its elastic constants at 0 K, a strain lowered the structure's energy, so it came out mechanically unstable. These values are for it undistorted.", "Through its 5 O, Ca shares corners with 10 Al. Through its 4 O, Al1 shares corners with 3 Ca and 5 Al (Al–O–Al 116 to 123°). Through its 4 O, Al2 shares corners with 2 Ca and 6 Al (Al–O–Al 116 to 123°).", "Another structure of this formula, a measured one (COD 3500014) in space group C2/c, lies 110 meV per atom below the crystal. That structure has a formation energy of −3.317 eV per atom and 12.4 Å³ per atom, and is listed with 24 atoms in its primitive cell. On its own mesh of k-points, that structure's gap is 4.8 eV in r²SCAN.", "No moments survive from a start with parallel spins.", "The band gap is indirect, from the zone-boundary point k = (0.5, 0.5, 0.5) to Γ. The least direct gap lies at Γ. Here k is in the reciprocal axes of the conventional cell."]}, "run_times": {"relaxation_and_ground_state": ["The learned potential PET-MAD, first guess at the structure, which DFT may not use (24 atoms): 12 s on 4 vCPUs (Intel Xeon).", "r²SCAN single point, 2 runs (24 atoms): 28 s (32 k-points, spin-polarised) and 30 s (120 k-points) on 4 vCPUs (AMD EPYC).", "r²SCAN relaxation (24 atoms, 32 k-points, 4 steps): 8 s on 16 vCPUs (AMD EPYC).", "r²SCAN single point with band energies (24 atoms, 32 k-points, bands at 58 k-points): 14 s on 16 vCPUs (AMD EPYC).", "r²SCAN single point with band energies (24 atoms, 32 k-points, bands at 15 k-points): 17 s on 4 vCPUs (AMD EPYC).", "Together these used 12 vCPU-minutes."]}}